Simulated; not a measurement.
{"formula": "Al2O3", "space_group": "R-3c", "property": "relaxed structure and ground state", "method": {"name": "B3LYP", "program": "dft", "in_general": "The crystal is relaxed with density functional theory in a plane-wave PAW code, using B3LYP, a hybrid functional that was fitted to molecules, with a fifth of exact exchange, with spin. DFT starts from a learned potential's guess (PET-MAD or PET-OMat) where that lies near the starting structure, and from the starting structure too where the guess goes far. A few collinear magnetic orders are tried wherever a moment survives, and the relaxation keeps the starting symmetry unless such an order lowers it. All this is at 0 K, for perfectly ordered crystals, without zero-point energy, spin–orbit coupling, a Hubbard U or long-range dispersion forces. Here r²SCAN relaxes each crystal first and searches its magnetic orders. B3LYP then relaxes it again on a coarser k-mesh, and its energy is corrected to the usual mesh by the change that r²SCAN shows between the two. In HSE06, where we tested it, that leaves an error of about 2 meV per atom in an insulator, and up to 20 in a metal. Where both functionals give a crystal no moments and a gap of over 0.15 eV, and r²SCAN shows that the coarser mesh displaces its structure, that is corrected in the same way."}, "structure": {"cell": {"a": 4.779, "c": 13.061}, "sites": [["Al", "12c", 0, 0, 0.1478], ["O", "18e", 0.3064, 0, 0.25]], "relaxed_in": "B3LYP", "starting_structure": "a measured one from the Crystallography Open Database", "before_relaxation": {"space_group": "R-3c", "cell": {"a": 4.758, "c": 12.99}, "sites": [["Al", "12c", 0, 0, 0.1477], ["O", "18e", 0.3062, 0, 0.25]]}}, "values": {"volume_Å3_per_atom": 8.61, "density_g_per_cm3": 3.93, "formation_energy_eV_per_atom": -3.365, "band_gap_eV": 8.41, "least_direct_gap_eV": 8.41, "magnetic_order": "none"}, "measured": ["Measured at 298 K: a = 4.758 Å and c = 12.990 Å (Schreyer et al., Journal of Applied Crystallography, 2014; COD 2300448). The relaxed volume is 1.4% larger. In the measured cell, the relaxed fractional coordinates put every atom within 0.01 Å of its measured place."], "notes_on_the_results": {"notes": ["Relaxed Al₂O₃: space group R-3c, 10 atoms in the primitive cell, 8.61 Å³ per atom, 3.93 g/cm³", "Neighbours: Al has 6 O (3 at 1.86 and 3 at 1.98 Å) [AlO₆ octahedron, angles 80 to 101°]. O has 4 Al (2 at 1.86 and 2 at 1.98 Å). The shortest Al–Al distance is 2.67 Å.", "Formation energy: −3.365 eV per atom, from fcc Al (space group Fm-3m) and O₂ molecules.", "Magnetism: no moments.", "r²SCAN had relaxed the crystal to 8.50 Å³ per atom.", "Band gap (B3LYP): 8.41 eV, direct, at Γ. On this structure r²SCAN's gap is 6.96 eV, and direct."]}, "run_times": {"this_calculation": ["r²SCAN single point, 4 runs (10 atoms): from 4 s to 11 s (both of those: 448 k-points) on 4 vCPUs (Intel Xeon), summing to 26 s.", "r²SCAN relaxation (10 atoms, 100 k-points, 5 steps): 18 s on 4 vCPUs (Intel Xeon).", "B3LYP relaxation (10 atoms, 50 k-points, 6 steps): 25 s on 16 vCPUs (Intel Xeon).", "r²SCAN single point with band energies, 2 runs (10 atoms, 100 k-points): 2 s (bands at 3 k-points) and 5 s (bands at 101 k-points) on 4 vCPUs (Intel Xeon).", "B3LYP single point with band energies (10 atoms, 4×4×4 k-mesh, bands at 1 k-point): 14 s on 16 vCPUs (Intel Xeon).", "Together these used 14 vCPU-minutes."]}}